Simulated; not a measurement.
{"formula": "SrMg9Au2", "space_group": "I4_1/amd", "property": "Bader charges", "method": {"name": "r²SCAN, with Bader's analysis of an all-electron density by linearised augmented plane waves (LAPW), on the structure that was relaxed by PAW", "program": "The DFT code, after a first analysis in the DFT code", "known_error": "LAPW is used since a first analysis by PAW showed a very flat density between the atoms. There a small change of the density can create, remove or multiply the electrons outside the atoms, and the DFT code warns that even a small error or strain can change an atom's charge by over 1 e. We give no figure for LAPW's own error, and these values are for one functional, one volume and one k-mesh, and for its default basis. A larger basis can still change or remove a faint maximum."}, "notes": ["Sites are numbered by element in the order of the structure's list, and are given only where an element's atoms differ by 0.05 e or more.", "A Bader charge is not an oxidation state: in a salt it's usually smaller, and in an alloy it also counts how the atoms share the space.", "Our own script averages the atoms' charges, and gives any maximum of the density on a bond between two like atoms of a non-metal or metalloid to those atoms.", "Electrons between the atoms, as in an electride, count as an atom's unless the density has a maximum there.", "The values leave out spin–orbit coupling."], "structure": {"origin_choice": 2, "cell": {"a": 11.926, "c": 7.675}, "sites": [["Sr", "4a", 0, 0.75, 0.125], ["Mg", "4b", 0, 0.25, 0.375], ["Mg", "32i", 0.1233, 0.0503, 0.1923], ["Au", "8d", 0, 0, 0.5]], "relaxed_in": "r²SCAN", "starting_structure": "a calculated one from the Alexandria database"}, "values": {"mean_charges_e": {"Sr": 1.31, "Mg": 0.86, "Au": -4.51}, "charges_of_unlike_sites_e": {"Mg1": 1.31, "Mg2": 0.8}, "mean_basin_volumes_Å3": {"Sr": 23.4, "Mg": 14.5, "Au": 59.7}}, "ground_state": {"method": "r²SCAN", "program": "dft", "energy_above_hull_meV_per_atom": 16, "magnetic_order": "none"}, "notes_on_the_results": {"notes": ["LAPW finds no maxima of the density that belong to no atom, but a small change of the density could create some.", "A run by PAW on the same build, with a cutoff of 700 eV, has no electrons outside the atoms, and the same charges within 0.02 e."]}, "run_times": {"this_property": ["r²SCAN single point with Bader charges (24 atoms, 180 k-points): 30 s on 16 vCPUs (AMD EPYC).", "r²SCAN all-electron LAPW single point with Bader charges (24 atoms, 180 k-points): 3.6 min on 4 vCPUs (Intel Xeon).", "r²SCAN single point with Bader charges (24 atoms, 180 k-points, 700 eV cutoff): 47 s on 4 vCPUs (Intel Xeon).", "Together these used 26 vCPU-minutes."]}}